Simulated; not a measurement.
{"formula": "CsPO2F2", "space_group": "Pnma", "property": "electric field gradients and quadrupole couplings", "method": {"name": "r²SCAN", "program": "dft", "known_error": "In our tests on 74 crystals, 83 quadrupole couplings of various elements lay typically 10% from the measured ones, and within 25% four times in five, though small ones can be far off."}, "notes": ["The gradients are for atoms at rest. Vzz is the tensor's principal value of largest size. A coupling is the size of eQVzz/h, for the isotope's tabulated quadrupole moment Q (Stone, IAEA, INDC(NDS)-0833, 2021). A site's number counts its element's sites in the structure's order.", "The remaining notes are on the crystal's structure and ground state.", "The gap in r²SCAN is typically 20 to 30% too narrow, by our tests."], "structure": {"cell": {"a": 8.315, "b": 6.882, "c": 8.019}, "sites": [["Cs", "4c", 0.1328, 0.25, 0.1432], ["P", "4c", 0.1197, 0.25, 0.6814], ["O", "8d", 0.1188, 0.0619, 0.7699], ["F", "4c", 0.2643, 0.25, 0.5535], ["F", "4c", 0.4811, 0.25, 0.9528]], "relaxed_in": "r²SCAN", "starting_structure": "a measured one from the Crystallography Open Database"}, "values": {"sites": {"Cs": {"Vzz_1e21_V_per_m2": 2.78, "asymmetry": 0.79, "isotope": "133Cs", "quadrupole_coupling_size_MHz": 0.23, "highest_NQR_line_MHz": 0.046}, "P": {"Vzz_1e21_V_per_m2": -10.4, "asymmetry": 0.46}, "O": {"Vzz_1e21_V_per_m2": 7.63, "asymmetry": 0.22, "Vzz_axis": "towards a neighbouring P", "isotope": "17O", "quadrupole_coupling_size_MHz": 4.72, "highest_NQR_line_MHz": 1.4}, "F1": {"Vzz_1e21_V_per_m2": 16.7, "asymmetry": 0.08}, "F2": {"Vzz_1e21_V_per_m2": 16.9, "asymmetry": 0.11}}}, "ground_state": {"method": "r²SCAN", "program": "dft", "energy_above_hull_meV_per_atom": 0, "magnetic_order": "none"}, "notes_on_the_results": {"notes": ["By Löwdin's projections, O's p orbital along the axis of Vzz holds 1.55 electrons, and the two across it 1.74 each on average. These counts move charge from anions to cations, so they compare only between sites with like neighbours, and to about 0.03 electron. In our tests an imbalance of under 0.2 electron followed the gradient poorly."]}, "run_times": {"this_property": ["r²SCAN single point with electric field gradients (24 atoms, 96 k-points): 9 s on 16 vCPUs (AMD EPYC).", "r²SCAN single point (24 atoms, 96 k-points): 13 s on 16 vCPUs (AMD EPYC).", "Together these used 5.9 vCPU-minutes."]}}